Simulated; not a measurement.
{"formula": "ZnTiF6", "space_group": "R-3", "property": "phonon spectrum", "method": {"name": "harmonic phonons by finite displacements in r²SCAN", "program": "Our DFT code for the forces and phonopy 4.13 for the interpolation, with our own scripts for the force constants and sums", "known_error": "In our tests of r²SCAN on insulators without moments, the highest optical frequency at Γ, without any longitudinal shift, was typically 1.3% from the measured one (91 crystals) and the entropy at 298 K 1.2% (62), with nine in ten within about 6 and 4%, but one soft polar mode was 30% too low."}, "notes": ["The force constants are from frozen waves at 4 distinct wavevectors, on a superlattice that is at least 10 Å across.", "The LO–TO splitting is from Born charges and ε∞ found by perturbation theory in our DFT code with r²SCAN.", "The optical frequencies at Γ are without the shift of the longitudinal modes.", "The sums over the modes are given whether or not the crystal survives to each temperature, and leave out anharmonicity and thermal expansion.", "An instability between the calculated wavevectors could be missed, as could a weak one to a uniform strain.", "The Debye temperature is that of a Debye spectrum with the same mean frequency, and can lie far from the usual one, which rests on the sound waves.", "The dispersion's lines are in the reciprocal axes of the conventional cell, and run from Γ up to the wave that doubles the primitive cell. A point with * is interpolated, which is least sure for the lowest branches, and can make a real mode imaginary. At ζ = 0 the longitudinal modes have their shift for that direction.", "Wavevectors q are in the reciprocal axes of the conventional cell.", "The remaining notes are on the crystal's structure and ground state.", "The gap of a halide in r²SCAN is typically 25 to 35% too narrow, by our tests."], "values": {"has_imaginary_modes": false, "highest_frequency_cm-1": 721, "optical_frequencies_at_gamma_cm-1": [102, 102, 151, 151, 154, 183, 186, 186, 213, 285, 298, 298, 337, 340, 340, 456, 456, 542, 542, 547, 656], "highest_longitudinal_frequency_at_gamma_cm-1": 716, "frequencies_at_zone_boundary_cm-1": {"q = (0, 1/2, 1)": [61, 63, 93, 118, 139, 143, 154, 160, 164, 190, 209, 234, 250, 274, 301, 336, 350, 359, 456, 557, 558, 583, 590, 631], "q = (1/2, 0, 1/2)": [83, 96, 103, 107, 120, 145, 169, 178, 192, 193, 218, 247, 268, 286, 299, 308, 321, 340, 498, 502, 506, 513, 645, 705], "q = (0, 0, 3/2)": [101, 101, 102, 102, 126, 146, 184, 184, 188, 188, 219, 236, 298, 298, 298, 298, 300, 333, 500, 500, 505, 505, 645, 721]}, "dispersion_cm-1": {"(ζ, 0, 0)": {"ζ = 0": [0, 0, 0, 102, 102, 151, 154, 159, 183, 186, 213, 235, 285, 298, 298, 337, 340, 355, 456, 456, 542, 547, 656, 706], "ζ = 3/8*": [68, 79, 98, 107, 121, 145, 155, 172, 181, 197, 215, 238, 271, 289, 298, 306, 341, 343, 472, 499, 523, 539, 647, 694], "ζ = 3/4*": [70, 92, 104, 115, 128, 146, 155, 183, 185, 194, 217, 232, 270, 291, 302, 307, 326, 347, 476, 498, 509, 563, 641, 688], "ζ = 9/8*": [71, 85, 106, 111, 117, 151, 164, 169, 188, 198, 209, 242, 278, 293, 297, 310, 331, 336, 470, 498, 521, 537, 645, 706], "ζ = 3/2": [61, 63, 93, 118, 139, 143, 154, 160, 164, 190, 209, 234, 250, 274, 301, 336, 350, 359, 456, 557, 558, 583, 590, 631]}, "(ζ, ζ, 0)": {"ζ = 0": [0, 0, 0, 102, 102, 151, 154, 159, 183, 186, 213, 235, 285, 298, 298, 337, 340, 355, 456, 456, 542, 547, 656, 706], "ζ = 1/6*": [47, 73, 81, 103, 113, 148, 159, 165, 179, 194, 220, 237, 276, 286, 302, 319, 328, 353, 467, 484, 522, 551, 651, 697], "ζ = 1/4*": [68, 91, 100, 111, 124, 143, 156, 172, 182, 193, 223, 233, 268, 286, 298, 307, 329, 353, 480, 498, 510, 560, 644, 682], "ζ = 1/3*": [82, 89, 100, 116, 133, 143, 152, 169, 187, 189, 217, 227, 264, 284, 295, 311, 341, 352, 478, 501, 532, 572, 636, 655], "ζ = 1/2": [61, 63, 93, 118, 139, 143, 154, 160, 164, 190, 209, 234, 250, 274, 301, 336, 350, 359, 456, 557, 558, 583, 590, 631]}, "(0, 0, ζ)": {"ζ = 0": [0, 0, 0, 102, 102, 151, 151, 177, 183, 186, 186, 266, 285, 298, 298, 337, 340, 340, 456, 456, 542, 542, 656, 716], "ζ = 3/8*": [33, 33, 47, 104, 104, 153, 153, 170, 189, 189, 189, 265, 286, 297, 297, 335, 335, 337, 460, 460, 540, 540, 654, 717], "ζ = 3/4*": [63, 63, 87, 109, 109, 159, 159, 161, 194, 194, 198, 258, 291, 294, 294, 322, 322, 336, 472, 472, 531, 531, 651, 719], "ζ = 9/8*": [85, 85, 109, 109, 114, 152, 172, 172, 195, 195, 209, 246, 293, 293, 297, 309, 309, 334, 486, 486, 518, 518, 647, 720], "ζ = 3/2": [101, 101, 102, 102, 126, 146, 184, 184, 188, 188, 219, 236, 298, 298, 298, 298, 300, 333, 500, 500, 505, 505, 645, 721]}}, "density_of_states": {"bin_width_cm-1": 40, "percent_of_modes": [0, 4, 12, 12, 13, 8, 5, 11, 10, 0, 0, 4, 5, 6, 2, 3, 4, 2, 0]}, "mean_frequency_cm-1": 292, "mean_frequency_by_element_cm-1": {"Zn": 185, "Ti": 367, "F": 297}, "debye_temperature_of_the_mean_frequency_K": 560, "widest_gap_cm-1": 97, "branch_groups": [{"branches": 18, "range_cm-1": [0, 359], "kinetic_energy_percent": {"F": 74, "Zn": 16}}, {"branches": 6, "range_cm-1": [456, 721], "kinetic_energy_percent": {"F": 78, "Ti": 21}}], "zero_point_energy_meV_per_atom": 54.3, "vibrational_free_energy_meV_per_atom": {"50 K": 54, "100 K": 52, "200 K": 40, "298 K": 19, "600 K": -82, "1000 K": -273}, "vibrational_entropy_J_per_K_mol_atoms": {"50 K": 1.8, "100 K": 6.6, "200 K": 16.2, "298 K": 23.8, "600 K": 39.5, "1000 K": 51.8}, "isochoric_heat_capacity_J_per_K_mol_atoms": {"50 K": 4.1, "100 K": 10.3, "200 K": 17.4, "298 K": 20.6, "600 K": 23.6, "1000 K": 24.5}, "isochoric_specific_heat_at_298_K_J_per_g_K": 0.725, "mean_on_site_force_constant_N_per_m": {"Zn": 169, "Ti": 491, "F": 134}, "rms_displacement_along_one_axis_at_298_K_Å": {"Zn": 0.093, "Ti": 0.084, "F": 0.122}, "rms_displacement_along_one_axis_at_0_K_Å": {"Zn": 0.043, "Ti": 0.041, "F": 0.067}, "rms_displacement_by_axis_at_298_K_Å": {"Zn": {"c": 0.09, "perpendicular to c": 0.095}, "Ti": {"c": 0.08, "perpendicular to c": 0.086}, "F": {"c": 0.123, "perpendicular to c": 0.122}}}, "structure": {"cell": {"a": 5.147, "c": 13.513}, "sites": [["Zn", "3a", 0, 0, 0], ["Ti", "3b", 0, 0, 0.5], ["F", "18f", 0.0135, 0.4004, 0.2468]], "relaxed_in": "r²SCAN", "starting_structure": "a calculated one from the Materials Project"}, "ground_state": {"method": "r²SCAN", "program": "our DFT code", "energy_above_hull_meV_per_atom": 0, "magnetic_order": "none"}, "repeats": [{"of": "harmonic phonons", "report": ["VASP repeated the harmonic phonons with r²SCAN, on our DFT code's structure, at all its wavevectors. The Born charges and ε∞ are our DFT code's.", "Stability of the harmonic phonons in r²SCAN: no mode is imaginary at the wavevectors that were calculated, and the interpolation finds none between them, though it can miss a weak instability to a uniform strain.", "At Γ the optical modes are at 102 (×2), 151 (×2), 154, 184, 187 (×2), 215, 285, 299 (×2), 340, 344 (×2), 455 (×2), 541 (×2), 546 and 656 cm⁻¹. That is without the field of a longitudinal wave, with which the highest is 716 cm⁻¹. The whole spectrum's top is 719 cm⁻¹.", "On the zone's boundary, where a wave doubles the cell, the lowest mode at each point is 60 cm⁻¹ at q = (0, 1/2, 1), 84 cm⁻¹ at q = (1/2, 0, 1/2) and 101 cm⁻¹ at q = (0, 0, 3/2). The softest has 39% of its kinetic energy on F, 38% on Zn and 22% on Ti. Here q is in the reciprocal axes of the conventional cell.", "Branches, with each element's share of their kinetic energy: 18 from 0 to 363 cm⁻¹ (74% F, 16% Zn); 6 from 455 to 719 cm⁻¹ (79% F, 21% Ti). The gap between them is 92 cm⁻¹ wide, and the frequency of its upper edge is 1.25 times that of its lower edge.", "The mean frequency is 292 cm⁻¹. By element it is 188 for Zn, 366 for Ti and 297 for F. At 298 K the root-mean-square displacement along one axis, averaged over all directions, is 0.093 Å for Zn, 0.084 Å for Ti and 0.123 Å for F.", "The zero-point energy is 54.3 meV per atom, and the vibrational free energy, with it, is 19 meV per atom at 298 K, −82 at 600 K and −273 at 1000 K. At 298 K the entropy is 23.8 and the heat capacity at constant volume 20.6 J/(K·mol of atoms), which is 83% of 3R. These leave out anharmonicity and thermal expansion.", "For this check both codes moved the atoms by about 0.025 Å, and not the first run's 0.003, so our test by energy that the electrons kept their state is looser. VASP's energy at rest isn't tested, since the codes' energies can't be compared.", "VASP repeated the forces on our DFT code's structure."], "run_times": {"this_calculation": ["Our DFT code, r²SCAN single point, 42 runs: from 11 s (8 atoms, 128 k-points) to 31 s (16 atoms, 64 k-points) on 4 vCPUs (AMD EPYC), summing to 15 min.", "phonopy, phonon spectrum and thermal properties from given force constants (8 atoms): 4 s on 4 vCPUs (AMD EPYC)."]}}], "notes_on_the_results": {"notes": ["The zone's boundary is listed only where a wave doubles the cell. The softest mode there has 40% of its kinetic energy on Zn, 38% on F and 22% on Ti. Zn moves furthest.", "The remaining notes are on the crystal's structure and ground state.", "An estimate puts this formula's other structure higher. It rests on a stored DFT result in ABINIT's r²SCAN, shifted by a fit to the scale of our DFT code's r²SCAN. Only the shift depends on a structure that a learned potential relaxed."]}, "run_times": {"this_property": ["Our DFT code, r²SCAN single point, 43 runs: from 7 s (8 atoms, 128 k-points) to 29 s (16 atoms, 64 k-points) on 4 vCPUs (AMD EPYC), summing to 15 min.", "Our DFT code, r²SCAN DFPT permittivity and Born charges with their ground state (8 atoms, 98 k-points, further k-points of its own for the field's response): 8 s on 16 vCPUs (AMD EPYC).", "phonopy, phonon spectrum and thermal properties from given force constants (8 atoms): 4 s on 4 vCPUs (AMD EPYC).", "phonopy, phonon density of states from given force constants (8 atoms): 4 s on 4 vCPUs (AMD EPYC).", "phonopy, phonon dispersion from given force constants (8 atoms): 2 s on 4 vCPUs (AMD EPYC).", "Together these used 62 vCPU-minutes."]}}